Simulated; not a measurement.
{"formula": "Sc4Pt2Ag", "space_group": "R-3m", "property": "electric field gradients and quadrupole couplings", "method": {"name": "r²SCAN", "program": "dft", "known_error": "These runs use's own PAW data, which differ from the ground state's."}, "notes": ["The gradients are for atoms at rest. Vzz is the tensor's principal value of largest size. A coupling is the size of eQVzz/h, for the isotope's tabulated quadrupole moment Q (Stone, IAEA, INDC(NDS)-0833, 2021). A site's number counts its element's sites in the structure's order.", "Spin–orbit coupling is left out, which can move the gradients at and beside Pt. In our tests it moved some heavy elements' by next to nothing, and Bi's in Bi₂Se₃ by over half.", "We haven't compared a gradient at Pt with measurement, so the known error doesn't cover it."], "caution": "Some of these results are doubtful; see the notes after them.", "structure": {"cell": {"a": 4.655, "c": 22.411}, "sites": [["Sc", "6c", 0, 0, 0.1292], ["Sc", "6c", 0, 0, 0.3806], ["Pt", "6c", 0, 0, 0.2514], ["Ag", "3a", 0, 0, 0]], "relaxed_in": "r²SCAN", "starting_structure": "a calculated one from the Alexandria database"}, "values": {"sites": {"Sc1": {"Vzz_1e21_V_per_m2": -3.37, "asymmetry": 0.0, "isotope": "45Sc", "quadrupole_coupling_size_MHz": 17.9, "highest_NQR_line_MHz": 3.84}, "Sc2": {"Vzz_1e21_V_per_m2": 3.29, "asymmetry": 0.0, "isotope": "45Sc", "quadrupole_coupling_size_MHz": 17.5, "highest_NQR_line_MHz": 3.76}, "Pt": {"Vzz_1e21_V_per_m2": 3.67, "asymmetry": 0.0, "Vzz_axis": "along c (towards a neighbouring Sc)"}, "Ag": {"Vzz_1e21_V_per_m2": 0.1, "asymmetry": 0.0}}}, "ground_state": {"method": "r²SCAN", "program": "dft", "energy_above_hull_meV_per_atom": 44, "magnetic_order": "none"}, "notes_on_the_results": {"notes": ["By Löwdin's projections in the DFT code, Pt's d orbitals hold 9.00 electrons, and dxy + dx²−y² − (dxz + dyz)/2 − dz² is 0.00, with z along the axis of Vzz. These counts move charge from anions to cations, so they compare only between sites with like neighbours, and to about 0.03 electron. A positive imbalance makes Vzz more positive, but uneven p orbitals, which aren't counted, often outweigh it.", "The gradient at Pt is what is left of large parts that cancel.", "At Sc1, Sc2 and Ag, a coarser mesh of k-points may change the gradient by up to a quarter, or by 0.04 × 10²¹ V/m² where it is small."]}, "run_times": {"this_property": ["r²SCAN single point with electric field gradients (7 atoms, 2,916 k-points): 56 s on 4 vCPUs (Intel Xeon).", "r²SCAN single point with electric field gradients on a coarser k-mesh as a check (7 atoms, 1,372 k-points): 44 s on 4 vCPUs (Intel Xeon).", "r²SCAN single point (7 atoms, 784 k-points): 19 s on 4 vCPUs (AMD EPYC).", "Together these used 7.9 vCPU-minutes."]}}